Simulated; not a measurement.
{"material": "amorphous Ti₀.₆B₀.₄O₁.₈ on GaN", "family": "amorphous insulators on GaN and silicon carbide", "design": {"channel": "GaN", "host": "Ti", "guest": "B", "share": 0.4, "nitrogen": 0}, "what": "one cell of amorphous Ti₀.₆B₀.₄O₁.₈", "formula": "Ti24B16O72", "method": "Quenched from the melt with the learned potential PET-MAD, which also gave the vibrations, and relaxed with its cell in r²SCAN (our DFT code). The gap with vibrations is from one snapshot, so its difference from the gap at rest is noisy. A gap is at Γ. It passes over one filled level for every 20 anions, and up to as many empty ones that are spread over fewer than ten atoms. The optical permittivity is from r²SCAN in VASP.", "check_against_measurements": {"summary": "Barriers for holes were compared with 18 photoemission values from three groups, mostly of simple oxides on GaN. A change of insulator within one group's values was 0.63 eV off, against 1.03 eV for predicting no change, but among the metal oxides alone it was hardly better than predicting no change. Barriers for electrons failed the same check (1.6 eV off, no better than no change), and oxynitrides, the interface's own dipole and the other properties are unchecked.", "properties": {"barrier for holes": {"bar": "missed, with an error in a change of 0.63 eV, where 0.5 was allowed and predicting no change gives 1.03", "least_change_taken_as_resolved": "0.65 eV"}}, "failed": {"barrier for electrons": "an error in a change of 1.63 eV, against a bar of 0.50 and 1.60 for predicting no change"}}, "known_limit": "Against 12 measured cases on GaN and SiC, ten of this method's conduction edges were within about 0.8 eV, as often high as low. MgO's was about 3 eV too low, and that of an oxide of Al and Ti 1.5 eV too high. So a change in the barrier for electrons between insulators was no better than predicting none.", "caveats": ["By our own rule, a cell is partly crystallised if its cations' strongest Bragg peak is over half a perfect crystal's. Glassy ones have 0.15 to 0.4 of it, and some lie between.", "The hybrid's gaps of these glasses can miss those of real films by about 2 eV either way. Silica's is 9.9 eV against a measured 8.9 (Afanas'ev and Stesmans, 2000), and MgO's barriers on GaN are 2.3 eV for holes and 0.1 for electrons, against a measured 1.2 and 2.8 (Supardan and colleagues, 2019)."], "quench_ps": 14.4, "partly_crystallised": false, "density_g_cm3": 2.531, "optical_permittivity_zz": 3.42, "gap_ev": {"r2scan": 3.569, "hse06": 4.781, "dielectric_dependent_pbe0": 5.968, "dielectric_dependent_pbe0_with_vibrations": 5.659}, "cations": {"B": {"anions_around": 3.0, "median_bond_angstrom": 1.372}, "Ti": {"anions_around": 4.792, "median_bond_angstrom": 1.835}}, "largest_force_left_ev_angstrom": 0.046, "structure_from_learned_potential": {"lattice_angstrom": [[11.76, 0.0, 0.0], [0.0, 11.76, 0.0], [0.0, 0.0, 11.76]], "sites_fractional": [["O", 0.9878, 0.0413, 0.7267], ["O", 0.8925, 0.0786, 0.492], ["O", 0.488, 0.0253, 0.2562], ["O", 0.4852, 0.9118, 0.0769], ["Ti", 0.1869, 0.7237, 0.1016], ["Ti", 0.9206, 0.9417, 0.4281], ["B", 0.3937, 0.8879, 0.6568], ["Ti", 0.4167, 0.3915, 0.3797], ["O", 0.1827, 0.9699, 0.9091], ["O", 0.9373, 0.4203, 0.1056], ["O", 0.6819, 0.3692, 0.008], ["Ti", 0.447, 0.9434, 0.4119], ["O", 0.5269, 0.6627, 0.607], ["O", 0.2052, 0.5985, 0.371], ["O", 0.0679, 0.8352, 0.7862], ["Ti", 0.1792, 0.0542, 0.4026], ["B", 0.6076, 0.7376, 0.3522], ["O", 0.5158, 0.0772, 0.4731], ["O", 0.1154, 0.4283, 0.0136], ["B", 0.6914, 0.7562, 0.1637], ["O", 0.482, 0.2661, 0.3106], ["B", 0.0601, 0.2624, 0.2776], ["O", 0.299, 0.3507, 0.4656], ["Ti", 0.8361, 0.5192, 0.7276], ["O", 0.9949, 0.7471, 0.3468], ["O", 0.6939, 0.2101, 0.3986], ["Ti", 0.2119, 0.2683, 0.5639], ["O", 0.7868, 0.9409, 0.7914], ["O", 0.2216, 0.5899, 0.1702], ["O", 0.0972, 0.3147, 0.1793], ["O", 0.7127, 0.7099, 0.0604], ["O", 0.2702, 0.0622, 0.114], ["O", 0.1191, 0.1695, 0.3161], ["B", 0.731, 0.9501, 0.2684], ["O", 0.0676, 0.1387, 0.9258], ["O", 0.6254, 0.7771, 0.83], ["O", 0.2379, 0.2699, 0.0027], ["O", 0.8922, 0.6607, 0.7072], ["O", 0.6931, 0.5054, 0.6759], ["Ti", 0.6118, 0.6765, 0.9451], ["Ti", 0.5663, 0.1367, 0.6443], ["Ti", 0.3556, 0.9606, 0.1815], ["O", 0.3064, 0.8377, 0.7116], ["Ti", 0.9856, 0.7766, 0.6642], ["O", 0.3942, 0.8845, 0.5399], ["O", 0.3745, 0.8597, 0.9195], ["O", 0.3576, 0.4973, 0.2843], ["O", 0.7096, 0.873, 0.1786], ["Ti", 0.9446, 0.371, 0.4732], ["O", 0.243, 0.1209, 0.5255], ["Ti", 0.6387, 0.902, 0.7295], ["B", 0.8005, 0.9571, 0.9068], ["Ti", 0.3716, 0.3617, 0.7858], ["O", 0.0641, 0.2933, 0.5407], ["O", 0.0822, 0.9573, 0.4543], ["O", 0.4821, 0.7191, 0.0139], ["O", 0.1957, 0.7182, 0.9484], ["Ti", 0.0699, 0.6413, 0.4323], ["B", 0.0051, 0.8209, 0.2529], ["O", 0.6945, 0.0338, 0.6226], ["Ti", 0.5096, 0.1719, 0.8868], ["Ti", 0.6167, 0.0104, 0.0925], ["O", 0.8553, 0.2108, 0.68], ["B", 0.2139, 0.3797, 0.9724], ["O", 0.4599, 0.2239, 0.7251], ["O", 0.6386, 0.2597, 0.5848], ["O", 0.9213, 0.4032, 0.6633], ["Ti", 0.5511, 0.5108, 0.6122], ["O", 0.6566, 0.8163, 0.6033], ["O", 0.6957, 0.0581, 0.2315], ["O", 0.054, 0.7815, 0.1546], ["Ti", 0.2367, 0.8333, 0.8516], ["B", 0.262, 0.5621, 0.2752], ["O", 0.5889, 0.5245, 0.9176], ["O", 0.6462, 0.6882, 0.4488], ["B", 0.7101, 0.277, 0.4918], ["O", 0.6095, 0.0971, 0.7998], ["O", 0.0843, 0.708, 0.5712], ["O", 0.3028, 0.9656, 0.3386], ["Ti", 0.0291, 0.9822, 0.856], ["B", 0.445, 0.8282, 0.0017], ["Ti", 0.8366, 0.3827, 0.9933], ["B", 0.0499, 0.3882, 0.1028], ["B", 0.6092, 0.7246, 0.5541], ["B", 0.9296, 0.2939, 0.7099], ["O", 0.366, 0.1164, 0.8977], ["O", 0.5109, 0.3374, 0.9026], ["O", 0.908, 0.959, 0.9495], ["O", 0.5232, 0.4527, 0.4719], ["B", 0.9925, 0.2208, 0.8907], ["O", 0.6491, 0.695, 0.2514], ["O", 0.7084, 0.9711, 0.9762], ["Ti", 0.5712, 0.1457, 0.3347], ["O", 0.9658, 0.9267, 0.2688], ["O", 0.0116, 0.2785, 0.7916], ["O", 0.7682, 0.9212, 0.37], ["O", 0.9703, 0.3072, 0.3349], ["B", 0.5934, 0.4117, 0.9443], ["O", 0.9032, 0.8778, 0.5777], ["O", 0.7902, 0.3585, 0.4884], ["O", 0.2853, 0.4316, 0.8982], ["O", 0.5277, 0.8225, 0.3553], ["Ti", 0.8528, 0.0572, 0.6399], ["O", 0.8447, 0.4814, 0.8768], ["O", 0.4842, 0.9462, 0.7053], ["Ti", 0.2335, 0.1206, 0.9744], ["O", 0.2934, 0.8224, 0.1534], ["O", 0.2516, 0.3083, 0.7064], ["O", 0.9816, 0.5188, 0.452], ["O", 0.5619, 0.1371, 0.0349], ["O", 0.4353, 0.4693, 0.7029], ["O", 0.8966, 0.2454, 0.9523]]}, "structure_after_r2scan": {"lattice_angstrom": [[11.689, 0.064, 0.118], [0.064, 11.659, -0.105], [0.118, -0.105, 11.913]], "sites_fractional": [["O", 0.9881, 0.0372, 0.7252], ["O", 0.8937, 0.0774, 0.492], ["O", 0.4904, 0.0236, 0.2505], ["O", 0.4781, 0.9209, 0.0671], ["Ti", 0.1905, 0.7192, 0.098], ["Ti", 0.923, 0.939, 0.4243], ["B", 0.3902, 0.8903, 0.649], ["Ti", 0.4246, 0.3953, 0.3832], ["O", 0.1838, 0.9657, 0.9089], ["O", 0.9313, 0.4183, 0.1042], ["O", 0.6785, 0.3705, 0.0079], ["Ti", 0.4448, 0.9424, 0.4085], ["O", 0.5275, 0.6679, 0.6032], ["O", 0.1942, 0.5976, 0.3578], ["O", 0.0707, 0.8329, 0.7829], ["Ti", 0.1774, 0.058, 0.4016], ["B", 0.621, 0.7401, 0.3606], ["O", 0.5155, 0.0729, 0.4685], ["O", 0.113, 0.4283, 0.0156], ["B", 0.6944, 0.7528, 0.1686], ["O", 0.4877, 0.2666, 0.3115], ["B", 0.0564, 0.2625, 0.2758], ["O", 0.3073, 0.3549, 0.4711], ["Ti", 0.8363, 0.5237, 0.7312], ["O", 0.9861, 0.7528, 0.3524], ["O", 0.6951, 0.2019, 0.405], ["Ti", 0.2137, 0.2739, 0.5641], ["O", 0.7851, 0.9392, 0.7948], ["O", 0.2407, 0.5884, 0.163], ["O", 0.0917, 0.3116, 0.1762], ["O", 0.7109, 0.7016, 0.0661], ["O", 0.2639, 0.0705, 0.1151], ["O", 0.1167, 0.1701, 0.3143], ["B", 0.7324, 0.9515, 0.2631], ["O", 0.0688, 0.1397, 0.9194], ["O", 0.6169, 0.7833, 0.8454], ["O", 0.2405, 0.2707, 0.9907], ["O", 0.8941, 0.6647, 0.7088], ["O", 0.6937, 0.5131, 0.6788], ["Ti", 0.6082, 0.6755, 0.9541], ["Ti", 0.5625, 0.1249, 0.646], ["Ti", 0.3519, 0.9671, 0.1777], ["O", 0.3068, 0.8375, 0.7079], ["Ti", 0.9867, 0.7795, 0.6622], ["O", 0.3832, 0.8893, 0.5339], ["O", 0.3781, 0.8474, 0.9118], ["O", 0.3639, 0.5005, 0.2908], ["O", 0.7054, 0.8719, 0.1778], ["Ti", 0.9397, 0.3719, 0.4741], ["O", 0.2422, 0.1254, 0.5226], ["Ti", 0.6342, 0.9026, 0.7446], ["B", 0.801, 0.9556, 0.9084], ["Ti", 0.3729, 0.3629, 0.786], ["O", 0.0656, 0.3013, 0.5374], ["O", 0.0841, 0.9564, 0.4518], ["O", 0.4798, 0.7208, 0.0266], ["O", 0.1937, 0.7154, 0.9469], ["Ti", 0.0629, 0.6415, 0.4297], ["B", 0.0062, 0.8175, 0.2546], ["O", 0.6944, 0.0339, 0.6251], ["Ti", 0.5063, 0.1673, 0.8897], ["Ti", 0.6122, 0.0142, 0.0934], ["O", 0.8562, 0.2096, 0.6781], ["B", 0.2128, 0.3826, 0.9687], ["O", 0.4585, 0.219, 0.735], ["O", 0.63, 0.2531, 0.5878], ["O", 0.9184, 0.404, 0.6651], ["Ti", 0.5533, 0.5153, 0.6129], ["O", 0.6666, 0.8119, 0.6237], ["O", 0.6984, 0.061, 0.2277], ["O", 0.0547, 0.7655, 0.1612], ["Ti", 0.2388, 0.8277, 0.8484], ["B", 0.2664, 0.5617, 0.2707], ["O", 0.5841, 0.5248, 0.9193], ["O", 0.6627, 0.6989, 0.4572], ["B", 0.7056, 0.2702, 0.4983], ["O", 0.6033, 0.0819, 0.8039], ["O", 0.0846, 0.7078, 0.5667], ["O", 0.3019, 0.9701, 0.3333], ["Ti", 0.0309, 0.9815, 0.8529], ["B", 0.4421, 0.8287, 0.0004], ["Ti", 0.8334, 0.3846, 0.991], ["B", 0.0451, 0.386, 0.1017], ["B", 0.6182, 0.7287, 0.562], ["B", 0.9295, 0.2934, 0.7076], ["O", 0.3693, 0.0994, 0.9037], ["O", 0.5075, 0.3367, 0.9052], ["O", 0.9101, 0.9561, 0.947], ["O", 0.5322, 0.4555, 0.4726], ["B", 0.9935, 0.2216, 0.8828], ["O", 0.6646, 0.6939, 0.2612], ["O", 0.7099, 0.9722, 0.9804], ["Ti", 0.5756, 0.1436, 0.3337], ["O", 0.9746, 0.928, 0.2661], ["O", 0.0138, 0.2764, 0.7844], ["O", 0.7725, 0.9247, 0.3624], ["O", 0.9668, 0.3094, 0.3358], ["B", 0.589, 0.4112, 0.9458], ["O", 0.9032, 0.8794, 0.5755], ["O", 0.7856, 0.353, 0.496], ["O", 0.2825, 0.4382, 0.896], ["O", 0.5347, 0.8213, 0.3611], ["Ti", 0.8542, 0.0533, 0.6373], ["O", 0.8412, 0.4867, 0.8784], ["O", 0.4821, 0.9494, 0.6929], ["Ti", 0.2322, 0.118, 0.9735], ["O", 0.2891, 0.8293, 0.1448], ["O", 0.254, 0.3091, 0.7057], ["O", 0.9705, 0.5232, 0.4542], ["O", 0.5611, 0.1425, 0.0372], ["O", 0.4382, 0.4694, 0.7028], ["O", 0.8949, 0.2483, 0.9424]]}, "run_times": ["r²SCAN and HSE06 on the channel's crystal in our DFT code (4 atoms): 11 s on 16 vCPUs (Intel Xeon).", "melt, quench and vibrations of the glass with PET-MAD, 6 runs (112 atoms): 1,179 to 2,327 s each on 4 vCPUs (AMD EPYC, Intel Xeon).", "r²SCAN relaxation of the glass in our DFT code, 6 runs (112 atoms): 218 to 705 s each on 16 vCPUs (AMD EPYC, Intel Xeon).", "levels of the glass in our DFT code, once with HSE06 and twice with dielectric-dependent PBE0, 6 runs (112 atoms): 315 to 599 s each on 16 vCPUs (AMD EPYC).", "melt and quench of the insulator on the channel with PET-MAD, 10 runs (289 atoms): 810 to 5,289 s each on 16 vCPUs (AMD EPYC, Intel Xeon).", "r²SCAN relaxation of the stack in our DFT code, 10 runs (379 atoms): 434 to 1,905 s each on 16 vCPUs (Intel Xeon)."]}